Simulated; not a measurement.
{"step": "Al(C2H5)I2* → AlI2* + C2H5*", "face": "Al₃Ta(110)", "about": "Part of a network of reactions for the thermal atomic layer deposition of Al3Ta on itself. The slab was cut from the crystal at rev-vdW-DF2's lattice (a = 3.846, c = 8.550 Å), and is 8.1 Å thick, with its lowest 57% of atoms held and Al outermost. In rev-vdW-DF2 it had the lowest surface energy of 23 endings of 9 low-index faces that aren't polar, each in its smallest cell, at chemical potentials midway between those of the film's equilibria with its two neighbouring solids. In rev-vdW-DF2's tests of this slab with Cl, CO and an adatom, a finer k-mesh than the energies' moved an energy of adsorption by up to 0.01 eV (0.7%), a wider cell (where the site was the same) by 0.01 eV (0.6%), and more held layers by 0.04 eV (2.3%), where the percentages are of those energies' mean size.", "method": "Plane-wave PAW DFT in our DFT code. rev-vdW-DF2 made the structures and vibrations, from starts that learned potentials proposed, and r²SCAN+rVV10, optB88-vdW and RPBE are single points on those structures. optB88-vdW is close kin to rev-vdW-DF2, so their agreement shows little, and RPBE has no dispersion, so it binds large fragments too weakly. A star marks what is adsorbed. Each fragment is alone in its cell on a clean face, where a film that grows is crowded and rough. Energies are electronic, with no zero-point energy unless they say so. The slab is Al66Ta18, with its lowest 48 atoms held, in a cell of 1.40 nm² by 25 Å, with a dipole correction. Its k-mesh is 2×2 shifted for structures and 3×3 for energies, which are extrapolated from a Gaussian smearing of 0.2 eV. Each energy had a search for lower electronic states. rev-vdW-DF2's also tested for a magnet, and the other methods have spin only where it found one. Wavenumbers are with the slab held still, so by the reduced mass the stretch of a bond to one of its atoms is too low, by up to about half where that atom is much the lighter. Reactants and products are each at their lowest found, and apart, from runs that aren't among those timed here. Free molecules and solids were relaxed in rev-vdW-DF2 too, in cells and meshes of their own, and each method has one cutoff for them and the slab. Atoms count as bonded within 1.22 times the sum of their covalent radii plus 0.1 Å, and hollows of different stacking aren't told apart.", "search": "The learned potential PET-MAD began 18 scans and 40 guesses with the bonds half made, and refined the lowest, which it also tried at 24 other places. Another learned potential climbed from 32 copies of the lowest tops. DFT tried 3 of the lowest paths, and a lower one may exist. Moves between sites and conformers are taken to be faster than the step. One calculator jumped between all these structures, which is the likely cause of any warning on its trajectory's energy.", "known_errors": ["Against 15 barriers of small molecules on Ru, Rh, Ir and NiAl, derived from measurements (three are those of functionals that match molecular beams, one of them RPBE), the mean absolute error was 0.41 eV (46% of the mean size) in rev-vdW-DF2, 0.50 (55%) in r²SCAN+rVV10, 0.35 (39%) in optB88-vdW and 0.16 (18%) in RPBE. On average rev-vdW-DF2 put the 7 from the gas 0.56 eV (77%) too low, the 5 splittings on the surface 0.29 eV (31%) too low and the 3 recombinations 0.28 eV (22%) too high. In rev-vdW-DF2, 29 differences between them of over 0.2 eV (0.87 on average) were 58% off, and 86% had the right sign. So rev-vdW-DF2 missed our pass mark (0.2 eV and 25%, with differences under 50% off and 85% right in sign). RPBE met it. Trends between faces are barely tested. No measured case had a halogen, a precursor or a large ligand, or was on Mo or a silicide.", "In all 26 whole reactions that were checked against tabulated enthalpies (of metal halides, carbonyls and RuO₄), all four methods put the way from the gaseous precursor to the film too far uphill, by a mean 1.6 to 1.9 eV a molecule (47% to 57% of the mean size). Their spread doesn't show this error, and how it's shared among the steps is unknown.", "A random 162 steps were searched again on PET-MAD alone, about three times as hard and from another seed. In rev-vdW-DF2 its top was over 0.1 eV lower (about 14% of a typical barrier) in 24, and that much higher in 11. Only 10 of the lower ones were converged saddles that lead to the products, and those were at most 0.5 eV lower.", "As a test of the program alone, VASP made r²SCAN+rVV10 single points on the same structures for 1099 steps of smaller fragments without spin. Its barriers differed from our DFT code's by a mean 0.004 eV (0.6% of their mean size), and by at most 0.03."], "outcome": "The top is a saddle that was converged on DFT's forces, with a negative curvature along its mode. DFT relaxations from its two sides gave the structures before and after it. Those could stop at 0.05 eV/Å, so either may be a shelf and no true minimum.", "top_above_the_reactants_eV": {"r²SCAN+rVV10": 0.72, "optB88-vdW": 0.77, "RPBE": 0.75}, "top_above_the_free_molecule_eV": {"r²SCAN+rVV10": -1.63, "optB88-vdW": -1.47, "RPBE": -0.37, "signs": "agree"}, "reaction_energy_eV": {"rev-vdW-DF2": 0.45, "r²SCAN+rVV10": 0.51, "optB88-vdW": 0.44, "RPBE": 0.27, "range": "0.24 eV, 57% of their mean size (0.07 eV without RPBE)", "signs": "agree"}, "rates": {"about": "By transition-state theory, at kT/h over the highest in free energy of the top and the two sides, with no tunnelling, diffusion or count of equivalent paths. Where two fragments meet, a constant is per site, and is to be multiplied by both coverages. The adsorbate's atoms vibrate harmonically on a rigid slab, with imaginary modes and those under 50 cm⁻¹ raised to that, which understates the entropy of what is loosely bound.", "°C": [200, 300, 400], "forward": {"rev-vdW-DF2_zero_point_change_to_the_top_eV": -0.04, "rev-vdW-DF2_prefactor_over_the_top_at_300_°C_per_s": "4.0e+12", "log10_rate_constant_per_s": {"rev-vdW-DF2": [5.3, 6.6, 7.5], "r²SCAN+rVV10": [5.3, 6.6, 7.5], "optB88-vdW": [4.9, 6.2, 7.2], "RPBE": [5.1, 6.4, 7.4], "range": [0.4, 0.4, 0.3], "range_without_RPBE": [0.4, 0.4, 0.3]}}, "backward": {"rev-vdW-DF2_zero_point_change_to_the_top_eV": -0.03, "rev-vdW-DF2_prefactor_over_the_top_at_300_°C_per_s": "1.0e+12", "log10_rate_constant_per_s": {"rev-vdW-DF2": [9.3, 9.8, 10.1], "r²SCAN+rVV10": [10.0, 10.4, 10.7], "optB88-vdW": [8.9, 9.4, 9.8], "RPBE": [7.2, 8.0, 8.6], "range": [2.8, 2.4, 2.1], "range_without_RPBE": [1.1, 1.0, 0.9]}}, "from_the_gas": {"about": "Of an ideal gas that is trapped at every collision, and then either leaves or takes this step, on 15 sites a nm².", "collisions_per_site_and_s_at_10_Pa": [4600.0, 4200.0, 3800.0], "log10_chance_per_collision": {"rev-vdW-DF2": [0.0, 0.0, 0.0], "r²SCAN+rVV10": [0.0, 0.0, 0.0], "optB88-vdW": [0.0, 0.0, 0.0], "RPBE": [-2.1, -2.6, -3.0], "range": [2.1, 2.6, 3.0], "range_without_RPBE": [0.0, 0.0, 0.0]}}}, "in_rev-vdW-DF2": {"apart": {"Al(C2H5)I2*": "Al to 4 Al and 1 Ta; I to 1 Al (×2)", "AlI2*": "Al to 4 Al and 1 Ta; I to 1 Al (×2)", "C2H5*": "C to 1 Al"}, "along_the_path": {"before": {"eV_against_the_top_on_the_structures_mesh": -0.72, "parting_Al1–C2_Å": 2.0, "bonded": "Al to 4 Al and 1 Ta; I to 1 Al (×2)"}, "top": {"eV_against_the_top_on_the_structures_mesh": 0.0, "parting_Al1–C2_Å": 3.77, "bonded": "Al to 4 Al and 1 Ta; C to 2 Al; I to 1 Al (×2)"}, "after": {"eV_against_the_top_on_the_structures_mesh": -0.35, "parting_Al1–C2_Å": 4.71, "bonded": "Al to 4 Al and 1 Ta; C to 1 Al; I to 1 Al (×2)"}}, "at_the_top": {"bonds_to_the_slab_Å": {"Al1–Ta(s)": [2.6], "Al1–Al(s)": [2.79, 2.93, 2.98, 3.14], "C2–Al(s)": [2.2, 2.29], "I9–Al(s)": [3.05], "I10–Al(s)": [3.06]}, "own_bonds_Å": {"Al1–I9": 2.68, "Al1–I10": 2.62}, "bader_charge_e": -1.26, "bader_charges_e": {"Al1": 0.95, "C2": -0.8, "C5": 0.03, "I9": -0.68, "I10": -0.7}, "work_function_eV": {"clean": 4.01, "with_it": 4.03}, "d_band_centre_of_the_bonded_atoms_when_clean_eV": 0.47, "largest_move_of_a_slab_atom_Å": 0.14, "wavenumbers_cm-1": "65i 19 25 32 58 73 91 96 124 141 182 216 278 333 343 373 853 933 991 1154 1178 1351 1364 1420 1438 2779 2847 2922 2976 2992", "structure_Å": "Al1 0.00 0.00 1.39; C2 2.98 -2.26 1.90; H3 2.18 -2.92 2.30; H4 3.84 -2.96 2.03; C5 3.18 -1.03 2.79; H6 3.49 -1.31 3.81; H7 2.25 -0.45 2.90; H8 3.93 -0.35 2.38; I9 0.64 2.12 2.91; I10 -1.08 -1.74 3.04; Ta(s) 0.27 -0.13 -1.19; Al(s) 1.71 -2.30 0.10; Al(s) -1.16 2.09 -0.04; Al(s) -1.13 -2.34 0.04; Al(s) 1.66 2.08 0.03; Al(s) 4.31 -2.30 0.04"}}, "notes": ["No barrier was sought between the gas and its adsorbed state."], "run_times": ["a search for a fragment's poses with the learned potential PET-MAD (94 atoms): 1,069 s on 16 vCPUs (Intel Xeon).", "a search for a step's saddles with the learned potential PET-MAD (94 atoms): 1,210 s on 16 vCPUs (AMD EPYC).", "rev-vdW-DF2 search for a saddle and its ends in our DFT code, with the learned potential PET-MAD choosing the steps, 2 runs (94 atoms): 730 to 916 s each on 16 vCPUs (AMD EPYC).", "rev-vdW-DF2 relaxation of a slab in our DFT code (84 atoms): 35 s on 16 vCPUs (AMD EPYC).", "rev-vdW-DF2 single point on a slab in our DFT code, with a search for lower electronic states, 3 runs (84 to 94 atoms): 18 to 240 s each on 16 vCPUs (AMD EPYC).", "r²SCAN+rVV10 single point on a slab in our DFT code, with a search for lower electronic states, 2 runs (84 to 94 atoms): 126 to 132 s each on 16 vCPUs (AMD EPYC).", "optB88-vdW single point on a slab in our DFT code, with a search for lower electronic states, 2 runs (84 to 94 atoms): 29 to 132 s each on 16 vCPUs (AMD EPYC, Intel Xeon).", "RPBE single point on a slab in our DFT code, with a search for lower electronic states, 2 runs (84 to 94 atoms): 28 to 163 s each on 16 vCPUs (AMD EPYC, Intel Xeon).", "searches for saddles and their ends with a learned potential, and not DFT (94 atoms): 41 s on one shared H100.", "rev-vdW-DF2 force constants of an adsorbate by finite differences in our DFT code, 2 runs (94 atoms): 668 to 998 s each on 16 vCPUs (Intel Xeon)."]}